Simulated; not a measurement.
{"formula": "BaSr2In4", "space_group": "Immm", "property": "Bader charges", "method": {"name": "r²SCAN, with Bader's analysis of the density", "program": "our DFT code", "known_error": "In our tests on over 100 crystals, our DFT code's and VASP's mean charges of an element differed by 0.01 e in the median, and by about 0.3 e at most, in perchlorates, where our DFT code's match a calculation with all the electrons."}, "notes": ["Sites are numbered by element in the order of the structure's list, and are given only where an element's atoms differ by 0.05 e or more.", "A Bader charge is not an oxidation state: in a salt it's usually smaller, and in an alloy it also counts how the atoms share the space.", "Our own script averages the atoms' charges, and gives any maximum of the density on a bond between two like atoms of a non-metal or metalloid to those atoms.", "Electrons between the atoms, as in an electride, count as an atom's unless the density has a maximum there."], "structure": {"cell": {"a": 4.471, "b": 5.011, "c": 21.838}, "sites": [["Ba", "2a", 0, 0, 0], ["Sr", "4j", 0.5, 0, 0.3102], ["In", "4i", 0, 0, 0.4318], ["In", "4j", 0.5, 0, 0.1445]], "relaxed_in": "r²SCAN", "starting_structure": "a calculated one from the Alexandria database"}, "values": {"mean_charges_e": {"Ba": 1.21, "Sr": 1.31, "In": -0.96}, "charges_of_unlike_sites_e": {"In1": -0.73, "In2": -1.18}, "mean_basin_volumes_Å3": {"Ba": 29.8, "Sr": 23.7, "In": 41.9}}, "ground_state": {"method": "r²SCAN", "program": "our DFT code", "energy_above_hull_meV_per_atom": 38, "magnetic_order": "none"}, "run_times": {"this_property": ["Our DFT code, r²SCAN single point with Bader charges (7 atoms, 400 k-points): 30 s on 4 vCPUs (AMD EPYC)."]}}